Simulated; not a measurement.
{"formula": "CeMg2TiN4", "space_group": "Pmn2_1", "property": "electric field gradients and quadrupole couplings", "method": {"name": "r²SCAN", "program": "dft", "known_error": "In our tests on 74 crystals, 83 quadrupole couplings of various elements lay typically 10% from the measured ones, and within 25% four times in five, though small ones can be far off."}, "notes": ["The gradients are for atoms at rest. Vzz is the tensor's principal value of largest size. A coupling is the size of eQVzz/h, for the isotope's tabulated quadrupole moment Q (Stone, IAEA, INDC(NDS)-0833, 2021). A site's number counts its element's sites in the structure's order.", "Spin–orbit coupling is left out, which can move the gradients at and beside Ce. In our tests it moved some heavy elements' by next to nothing, and Bi's in Bi₂Se₃ by over half.", "The remaining notes are on the crystal's structure and ground state.", "The gap in r²SCAN is typically 20 to 30% too narrow, by our tests."], "caution": "Some of these results are doubtful; see the notes after them.", "structure": {"cell": {"a": 7.492, "b": 6.283, "c": 4.596}, "sites": [["Ce", "2a", 0, 0.1767, 0], ["Mg", "4b", 0.241, 0.6647, 0.0024], ["Ti", "2a", 0, 0.8103, 0.5302], ["N", "2a", 0, 0.1317, 0.4968], ["N", "2a", 0, 0.825, 0.9558], ["N", "4b", 0.2251, 0.6658, 0.4832]], "relaxed_in": "r²SCAN", "starting_structure": "a calculated one from the Alexandria database"}, "values": {"sites": {"Ce": {"Vzz_1e21_V_per_m2": 13.9, "asymmetry": 0.54}, "Mg": {"Vzz_1e21_V_per_m2": -1.45, "asymmetry": 0.59, "isotope": "25Mg", "quadrupole_coupling_size_MHz": 6.98, "highest_NQR_line_MHz": 1.98}, "Ti": {"Vzz_1e21_V_per_m2": 4.56, "asymmetry": 0.53, "isotope": "49Ti", "quadrupole_coupling_size_MHz": 27.2, "highest_NQR_line_MHz": 5.66}, "N1": {"Vzz_1e21_V_per_m2": -1.77, "asymmetry": 0.97, "Vzz_axis": "at 79° to its shortest bond (to Ti)", "isotope": "14N", "quadrupole_coupling_size_MHz": 0.873, "highest_NQR_line_MHz": 0.866}, "N2": {"Vzz_1e21_V_per_m2": 0.74, "asymmetry": 0.21, "Vzz_axis": "at 36° to its shortest bond (to Ti)", "isotope": "14N", "quadrupole_coupling_size_MHz": 0.367, "highest_NQR_line_MHz": 0.294}, "N3": {"Vzz_1e21_V_per_m2": -1.38, "asymmetry": 0.71, "Vzz_axis": "towards a neighbouring Ti", "isotope": "14N", "quadrupole_coupling_size_MHz": 0.682, "highest_NQR_line_MHz": 0.633}}}, "ground_state": {"method": "r²SCAN", "program": "dft", "energy_above_hull_meV_per_atom": 65, "magnetic_order": "none"}, "notes_on_the_results": {"notes": ["By Löwdin's projections, N1's p orbital along the axis of Vzz holds 1.38 electrons, and the two across it 1.46 each on average; N2's p orbital along the axis of Vzz holds 1.44 electrons, and the two across it 1.50 each on average; N3's p orbital along the axis of Vzz holds 1.47 electrons, and the two across it 1.52 each on average. These counts move charge from anions to cations, so they compare only between sites with like neighbours, and to about 0.03 electron. In our tests an imbalance of under 0.2 electron followed the gradient poorly.", "Where the asymmetry is near 1, Vzz's sign and axis say little."]}, "run_times": {"this_property": ["r²SCAN single point with electric field gradients (16 atoms, 200 k-points): 92 s on 4 vCPUs (Intel Xeon).", "r²SCAN single point (16 atoms, 200 k-points): 1.8 min on 4 vCPUs (Intel Xeon).", "Together these used 13 vCPU-minutes."]}}